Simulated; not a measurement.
{"formula": "K2LiGaF6", "space_group": "Fm-3m", "property": "point defect", "of": {"defect": "Li on K's site"}, "method": {"name": "HSE06 supercell at one k-point, with the atoms held where r²SCAN left them after a search in PBEsol, and corrected for its size", "program": "VASP 6.6.1, with our DFT code for the band gap and the permittivities, and pydefect 0.10.1 for the correction", "known_error": "This sort of defect wasn't checked systematically, but donors' levels deeper than 0.1 eV were 0.3 eV from measured ones on average, and anion vacancies' 0.5 eV; it binds localised holes less deeply than our study in r²SCAN, by up to 2 eV in the widest gaps."}, "notes": ["An electron that might trap itself beside it wasn't sought.", "The remaining notes are on the crystal's structure and ground state.", "The gap of a halide in r²SCAN is typically 25 to 35% too narrow, by our tests."], "caution": "Some of these results are doubtful; see the notes after them.", "values": {"stable_charges": null, "transition_levels": null}, "structure": {"cell": {"a": 7.926}, "sites": [["K", "8c", 0.25, 0.25, 0.25], ["Li", "4a", 0, 0, 0], ["Ga", "4b", 0.5, 0.5, 0.5], ["F", "24e", 0.2604, 0, 0]], "relaxed_in": "r²SCAN", "starting_structure": "a calculated one from the Materials Project"}, "ground_state": {"method": "r²SCAN", "program": "our DFT code", "energy_above_hull_meV_per_atom": 0, "magnetic_order": "none"}, "notes_on_the_results": {"notes": ["Charges from +2 to −2 were calculated, in a supercell of 60 atoms whose images lie 9.7 Å apart. There, at one mean-value k-point, away from Γ, VASP relaxed 18 defect structures with PBEsol, and then, with r²SCAN, the best at each charge that the defect held. A relaxation stops, often at its first step in the second functional, once it is predicted to gain under 4 meV more in the first or 8 meV in the second, and that gain is counted. One that runs out of steps may have up to 50 meV left. The size correction (after Kumagai and Oba) uses a static permittivity of 7.3.", "VASP then ran HSE06 on four of the defect's structures and on the perfect cell, with the atoms held. Those are the states that were stable in r²SCAN or might become so, and the hybrid hasn't tested any other charge. The valence-band top is the perfect cell's highest level, moved by r²SCAN's step from its k-point to the true top, and the gap of 9.0 eV is HSE06's by our DFT code.", "Its levels in HSE06 aren't settled, since the study in r²SCAN, with self-interaction taken out, traps a hole on it, and the hybrid binds it less than that study does, and by under 0.6 eV if at all, on a structure from that study.", "Counting from the valence-band top, the study from r²SCAN's energies, in the same gap, has (+1/0) at 1.75 eV; (0/−2) at 8.03 eV. That study's energy at a charge of +1 isn't plain r²SCAN's, whose self-interaction tends to spread a carrier. The trapped hole's energy is taken from its orbital, as calculated in the same structure without that carrier.", "These further numbers aren't settled. By HSE06's own states, at +1, 0, −1 and −2, (+1/0) lies 0.31 eV above the valence-band top, and (0/−2) lies 1.03 eV below the conduction-band bottom."]}, "run_times": {"this_property": ["Our DFT code, r²SCAN single point (10 atoms, 4×4×4 k-mesh): 4 s on 4 vCPUs (Intel Xeon 6975P-C).", "Our DFT code, HSE06 single point (10 atoms, 4×4×4 k-mesh): 14 s on 16 vCPUs (Intel Xeon).", "Our DFT code, r²SCAN single point with band energies (10 atoms, 5×5×5 k-mesh, bands at 4 k-points): 8 s on 4 vCPUs (Intel Xeon).", "Our DFT code, r²SCAN DFPT Γ-point phonons, permittivity and Born charges with their ground state (10 atoms, 4×4×4 k-mesh, further k-points of its own for the field's response): 56 s on 4 vCPUs (Intel Xeon).", "pydefect, finite-size charge corrections, 27 runs: 2 to 4 s each on 4 vCPUs, summing to 68 s.", "Its runs, timed or not, include those on the perfect crystal, and the semilocal search for the defect's structures."]}}